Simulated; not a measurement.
{"title": "On bare bixbyite Sc₂O₃(111), one Sc atom takes 1 HCOO", "sort": "removal by an acid", "process": "A model of a step in thermal atomic layer etching. Materials and reagents are varied systematically, so this pair needn't be a known or workable etch.", "surface": "bare bixbyite Sc₂O₃(111). The reacting atom is one of the top Sc atoms, chosen for its low coordination. It starts with 5 O as neighbours.", "notation": "Each energy is that of its equation's right side less the left, so it's negative where energy is released. What isn't in square brackets is a gas.", "series": [{"series": "On oxides, a metal atom takes 1 HCOO", "what_changes": "the surface", "here": "bare bixbyite Sc₂O₃(111)"}, {"series": "On the (111) face of a bixbyite oxide, a metal atom takes 1 HCOO", "what_changes": "the compound", "here": "Sc₂O₃"}, {"series": "On bare bixbyite Sc₂O₃(111), one Sc atom takes 1 of an anionic ligand", "what_changes": "the ligand", "here": "HCOO"}, {"series": "On bare bixbyite Sc₂O₃(111), one Sc atom takes one HCOO after another", "what_changes": "their number", "here": 1}], "method": {"slab": "The slab was cut from the crystal, at r²SCAN+rVV10's lattice, as a stoichiometric and nonpolar one whose ending the learned potential PET-MAD chose. Both its sides were relaxed in r²SCAN+rVV10 before its lowest atoms were held. For this record DFT relaxed all but the 34 held atoms of the slab's 120 (Sc₄₈O₇₂), in a periodic cell of 13.88 by 13.88 Å at 60° (1.67 nm²) that is 27.5 Å high.", "dft": "Plane-wave PAW DFT in our DFT code, with a cutoff of 570 eV (around which the plane waves fade out), the Γ point alone, Gaussian smearing of 0.02 eV and a dipole correction. Each gas is one molecule in a box, at the same cutoff. Structures were converged on r²SCAN+rVV10's own forces, to 0.03 eV/Å unless a doubt says otherwise, by our optimiser, in which a learned potential only chooses the next point. Each energy is then a single point with a search for lower electronic states, magnetic ones included. The values in HSE06-D3(BJ), rev-vdW-DF2, RPBE and ωB97M-V are such single points on r²SCAN+rVV10's structures, and not those methods' own minima or saddles. RPBE has no dispersion term, so can put a state that dispersion binds, as it does a large adsorbed molecule, far too high.", "search": "Each changed surface was searched with the potential PET-MAD-S 1.6, learned from r²SCAN without spin, with D3(BJ) added, in 432 relaxations from random starts, short hot dynamics, ligands placed anew, hops of anions and hops of protons. Only forms in which every ligand is whole and bonded to the reacting atom, and no other metal atom has moved by over 1.6 Å, were counted. Those counts include a deeper search, from new starts and with more moves of anions, for the surface with 1 HCOO on its Sc atom and 1 H on its O atoms. Molecules' shapes and spins were searched with the learned potential OrbMol-v2. DFT relaxed the lowest one or few of each, and its own lowest is given. A lower form may exist."}, "known_errors": ["This sort missed our check against whether acetylacetone etches oxide powders continuously, a little or not at all, which tests only an order. Over 9 cases, the energy of an atom's whole removal from one flat face in r²SCAN+rVV10 put 7 of 20 like pairs (35%) in the measured order, where the mark was 75% and chance gives 50%. So these energies alone don't tell which oxides an acid etches. No other acid was tested. Split afterwards, 4 of 6 pairs of one valence were right, but only 3 of the other 14. The likely reason is that these energies lack the entropy of the gas that is used up, and so favour a metal that takes more ligands.", "A search with twice the effort and another seed led DFT to a form of one of the changed surfaces over 0.1 eV lower in 11 of 46 repeated cases (by up to 1.33 eV). Those repeats were made without any deeper search. On halides, slabs with 1.5 to 2.1 times the atoms changed 12 cases' energies by 0.076 eV on average (2.1% of their mean size), and by at most 0.22. VASP, on the same structures and where it found the same total moments, changed 26 cases' energies by 0.035 eV on average (1.3% of their mean size), and by at most 0.18. A finer k-mesh changed 24 cases' energies by 0.007 eV on average (0.2% of their mean size), and by at most 0.08.", "With two or more ligands on the atom, one search alone can miss a far lower form. ", "Molecules and crystals passed our check of the changes between like cases, against measured or tabulated enthalpies, which include the vibrations that these energies lack. r²SCAN+rVV10's mean errors, with their shares of the enthalpies' mean size, were 0.17 eV (5%) for 19 sublimations of halides, 0.10 eV (9%) for 13 gaseous dimers and adducts, 0.31 eV (33%) for 9 gas reactions that each exchange two to four F for Cl (half of it from InF₃ alone) and 0.33 eV (35%) for 4 reactions that form gaseous acetylacetonates. In the first two groups its values mostly lie above the enthalpies. On r²SCAN+rVV10's structures the four shares were 4, 8, 50 and 52% in HSE06-D3(BJ); 11, 10, 39 and 46% in rev-vdW-DF2; 43, 42, 41 and 53% in RPBE; 4, 5, 35 and 24% in ωB97M-V.", "Energies are electronic ones, extrapolated to no smearing, with no zero-point, thermal or entropy terms and no spin–orbit coupling. They hold for this slab and coverage, and the slab's size wasn't varied for this case.", "These are differences between minima. No barrier was calculated, nor any decomposition of the ligands, and each gas is the one written molecule, though some would condense or form larger ones."], "values": [{"quantity": "energy to take up the last ligand from its acid", "definition": "[the starting surface] + HCOOH → [the surface with 1 HCOO on its Sc atom and 1 H on its O atoms]", "eV": {"r²SCAN+rVV10": -2.4, "HSE06-D3(BJ)": -2.39, "rev-vdW-DF2": -2.09, "RPBE": -1.42, "ωB97M-V": -2.46}, "agreement": "The 4 methods with dispersion agree on the sign, and span 0.37 eV, or 15% of r²SCAN+rVV10's value. RPBE, without dispersion, has the same sign as r²SCAN+rVV10."}], "notes": ["In the search for the surface with 1 HCOO on its Sc atom and 1 H on its O atoms, the learned potential met a form 0.55 eV below its own lowest, in which a ligand was no longer bonded to the reacting atom, and which DFT didn't calculate. That form was passed over, so the state may be metastable."], "states": {"about": "All of these are r²SCAN+rVV10's, unless a key names another method. An atom's number is its place in the cell, and a bonded neighbour is any atom within about 1.3 times the sum of the covalent radii. A slab's gap and edges are those of the whole thin slab at its k-points, surface states and underside included, so they aren't the material's own. The dipole is the whole cell's, and is positive where its positive end is on top. Numbers differ from state to state. Positions are those of the reacting atom, its ligands and their bonded neighbours, or of the atoms around a vacancy, with the vacuum along +z.", "each": [{"state": "the starting surface", "formula": "Sc₄₈O₇₂", "bonded_neighbours_Å": {"Sc23": "O100 2.03, O74 2.04, O104 2.08, O101 2.09, O83 2.23"}, "bonds_that_tie_it_to_the_surface_Å": {"Sc23": [2.03, 2.04, 2.08, 2.09, 2.23]}, "bader_charges_e": {"Sc23": 2.08}, "gap_eV": {"r²SCAN+rVV10": 4.13, "HSE06-D3(BJ)": 5.11}, "band_edges_from_the_vacuum_eV": {"r²SCAN+rVV10": {"highest_filled": -6.4, "lowest_empty": -2.27}, "HSE06-D3(BJ)": {"highest_filled": -7.08, "lowest_empty": -1.97}}, "dipole_e_Å": 0.0, "positions_Å": "Sc23 18.87 11.12 12.78; O74 19.23 11.01 10.78; O83 17.01 12.08 12.01; O100 17.41 9.79 13.26; O101 19.23 13.15 13.15; O104 20.63 10.08 13.15"}, {"state": "the surface with 1 HCOO on its Sc atom and 1 H on its O atoms", "formula": "Sc₄₈CH₂O₇₄", "other_starts_relaxed_by_dft_lie_higher_by_eV": [0.08, 0.14, 0.24], "bonded_neighbours_Å": {"Sc23": "O101 2.01, O104 2.09, O74 2.13, O83 2.17, O123 2.24, O100 2.28", "H125": "O100 0.96"}, "bonds_that_tie_it_to_the_surface_Å": {"Sc23": [2.01, 2.09, 2.13, 2.17, 2.28]}, "ligands'_bonds_to_metal_atoms_Å": ["HCOO: O121–Sc27 2.16, O123–Sc23 2.24"], "rise_from_its_starting_place_Å": 0.11, "bader_charges_e": {"Sc23": 2.11, "O121": -1.31, "O123": -1.29, "sum over the ligands": -0.81}, "gap_eV": {"r²SCAN+rVV10": 4.16, "HSE06-D3(BJ)": 5.14}, "band_edges_from_the_vacuum_eV": {"r²SCAN+rVV10": {"highest_filled": -6.37, "lowest_empty": -2.21}, "HSE06-D3(BJ)": {"highest_filled": -7.04, "lowest_empty": -1.9}}, "dipole_e_Å": 0.04, "positions_Å": "Sc23 18.91 11.25 12.90; Sc27 17.38 14.03 12.70; O74 19.26 11.01 10.81; O83 17.05 11.96 12.02; O100 17.36 9.67 13.44; O101 19.28 13.22 13.01; O104 20.62 10.09 13.18; O121 16.73 13.24 14.60; C122 17.38 12.45 15.36; O123 18.22 11.61 15.00; H124 17.15 12.51 16.43; H125 17.57 9.55 14.38"}, {"state": "HCOOH", "formula": "CH₂O₂", "bonded_neighbours_Å": {"H1": "O2 0.97"}, "bader_charges_e": {"H1": 0.59, "O4": -1.21}}]}, "run_times": ["r²SCAN+rVV10 relaxation in our DFT code, with the learned potential PET-MAD choosing the steps, 5 runs (120 to 125 atoms): 40 to 210 s each on 16 vCPUs (AMD EPYC, Intel Xeon).", "r²SCAN+rVV10 single point in our DFT code, with a search for lower electronic states, 5 runs (120 to 125 atoms): 96 to 495 s each on 16 vCPUs (AMD EPYC, Intel Xeon).", "search for low forms with the learned potential PET-MAD and D3(BJ), 4 runs (122 to 125 atoms): 1,370 to 4,020 s each on 16 vCPUs (AMD EPYC).", "search for low forms with the learned potential PET-MAD and D3(BJ) (120 atoms): 2,030 s on 32 vCPUs (Intel Xeon).", "rev-vdW-DF2 single point in our DFT code, with a search for lower electronic states, 2 runs (120 to 125 atoms): 44 to 115 s each on 16 vCPUs (AMD EPYC, Intel Xeon).", "RPBE single point in our DFT code, with a search for lower electronic states, 2 runs (120 to 125 atoms): 34 to 148 s each on 16 vCPUs (AMD EPYC, Intel Xeon).", "HSE06-D3(BJ) single point in our DFT code, with a search for lower electronic states (120 atoms): 22 s on one H200.", "ωB97M-V single point in our DFT code, with a search for lower electronic states (120 atoms): 44 s on one H200.", "HSE06-D3(BJ) single point in our DFT code, with a search for lower electronic states (125 atoms): 25 s on one H100.", "ωB97M-V single point in our DFT code, with a search for lower electronic states (125 atoms): 66 s on one H100.", "search for a molecule's low forms with the learned potential OrbMol-v2 (5 atoms): 11 s on 8 vCPUs (AMD EPYC).", "r²SCAN+rVV10 relaxation of a molecule in our DFT code, with the learned potential OrbMol-v2 choosing the steps (5 atoms): 16 s on 16 vCPUs (AMD EPYC).", "r²SCAN+rVV10 single point of a molecule in our DFT code, with a search for lower electronic states (5 atoms): 40 s on 8 vCPUs (AMD EPYC).", "rev-vdW-DF2 single point of a molecule in our DFT code, with a search for lower electronic states (5 atoms): 21 s on 8 vCPUs (AMD EPYC).", "RPBE single point of a molecule in our DFT code, with a search for lower electronic states (5 atoms): 13 s on 8 vCPUs (AMD EPYC).", "HSE06-D3(BJ) single point of a molecule in our DFT code, with a search for lower electronic states (5 atoms): 28 s on 8 vCPUs (AMD EPYC).", "ωB97M-V single point of a molecule in our DFT code, with a search for lower electronic states (5 atoms): 72 s on 8 vCPUs (AMD EPYC)."]}